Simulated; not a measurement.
{"formula": "In2NpBr8", "space_group": "C2/m", "property": "effective masses", "method": {"name": "r²SCAN+rVV10 without spin–orbit coupling or phonons, as the bare bands' conductivity masses, averaged over each edge's carriers at 300 K", "program": "The DFT code and BoltzTraP2 26.3.1", "known_error": "We have no test on magnets or on bands as narrow as its electrons', whose masses depend strongly on the functional, and whose real carriers often hop as small polarons."}, "notes": ["A carrier's mass is the harmonic mean over directions.", "The distance to the next band is the least at one k-point, among the states within 0.1 eV of the edge.", "A density-of-states mass is that of one band with both spins which would hold as many carriers.", "The moments are held in their order, which a real crystal may have lost at 300 K. Another order, even of nearly the same energy, can halve or double a heavy mass.", "Values are capped at 50 mₑ. A heavier mass is only rough, and the interpolation's noise can make it far too light.", "In reality an actinide's 5f bands are much changed by spin–orbit coupling and by correlation, which are left out, so the figures for any edge that is made of them are only a rough guide.", "Coordinates of k are in the reciprocal axes of the conventional cell.", "The remaining notes are on the crystal's structure and ground state.", "A partly filled 5f shell has several states in r²SCAN, and a calculation can end in one that is up to 0.1 eV per atom above the lowest, with another gap and another ranking of the magnetic orders.", "The ground state's moments on neptunium are the spins alone, without the orbital moments that spin–orbit coupling brings. The real moments on neptunium, and their order, may be quite different, or they may vanish.", "r²SCAN puts the filled 5f levels of neptunium too high and the empty ones too low, so the real gap may be much wider than r²SCAN's, as it was by 1.5 to 2 eV in our tests of three dioxides.", "r²SCAN+rVV10 can choose the wrong magnetic order, or give one to a crystal that really has none."], "caution": "Some of these results are doubtful; see the notes after them.", "values": {"electron_mass_mₑ": 16, "electron_masses_by_direction_mₑ": {"along a": 8.1, "along b": 17, "normal to the ab plane": "over 50"}, "electron_density_of_states_mass_mₑ": 6.4, "effective_density_of_conduction_states_at_300_K_per_cm3": 4.1e+20, "conduction_bottom_at": "zone-boundary point k = (1, 0, 0)", "distance_to_the_next_conduction_band_of_its_spin_eV": 0.04, "distance_to_the_conduction_bottom_of_the_other_spin_eV": 0.68, "hole_mass_mₑ": 2.5, "hole_masses_by_direction_mₑ": {"at 9° from the normal to the ab plane": 1.2, "along b": 3.2, "at 9° from a": 14}, "hole_density_of_states_mass_mₑ": 2.5, "effective_density_of_valence_states_at_300_K_per_cm3": 1e+20, "valence_top_at": "zone-boundary point k = (0, 0, 0.5)", "distance_to_the_next_valence_band_of_its_spin_eV": 0.01, "distance_to_the_valence_top_of_the_other_spin_eV": 0.11}, "structure": {"cell": {"a": 12.908, "b": 7.982, "c": 9.135, "beta": 119.68}, "sites": [["In", "4i", 0.0997, 0, 0.6574], ["Np", "2a", 0, 0, 0], ["Br", "4i", 0.2139, 0, 0.2776], ["Br", "4i", 0.315, 0, 0.7497], ["Br", "8j", 0.0793, 0.2402, 0.8459]], "relaxed_in": "r²SCAN+rVV10", "starting_structure": "a calculated one from the Alexandria database"}, "ground_state": {"method": "r²SCAN+rVV10", "program": "dft", "energy_above_hull_meV_per_atom": 159, "magnetic_order": "ferromagnetic", "kind_of_order_is_decided_in_this_method": false}, "notes_on_the_results": {"notes": ["Electrons, whose edge lies at the zone-boundary point k = (1, 0, 0): 8.13 mₑ along a, 16.8 along b and 130 normal to the ab plane, with a harmonic mean of 15.8. Their density-of-states mass, that of one band with both spins which would hold as many carriers as all their valleys do, is 6.43 mₑ. At the edge's own wavevector, the next band of its spin lies 0.10 eV higher. Among the states within 0.1 eV of the edge, that vertical distance falls to about 0.04 eV. The other spin's edge lies about 0.68 eV higher.", "The gap of these bands, 1.36 eV, is well under HSE06's, 2.32, so their edges may be other states than the real ones, or have other shapes.", "The remaining notes are on the crystal's structure and ground state.", "The crystal's relaxation moved far from the starting structure.", "The magnetic order is undecided, since the lowest states are too close to rank with confidence. The spins lie 7.6 Å or more apart and hardly couple, so they would be paramagnetic at all but the lowest temperatures.", "The gap depends on the order: in r²SCAN+rVV10 and on the same k-points, another state, with opposed spins and no net moment, has a gap that is 0.12 eV wider."]}, "run_times": {"this_property": ["r²SCAN+rVV10 single point with band energies, 5 runs (11 atoms, 96 k-points, spin-polarised): from 62 s (bands at 320 k-points) to 3.4 min (bands at 44 k-points) on 16 vCPUs, summing to 11 min.", "BoltzTraP2, band interpolation and Boltzmann transport (11 atoms, 12 bands, 556 irreducible k-points): 7 s on 4 vCPUs (AMD EPYC).", "Together these used 2.8 vCPU-hours."]}}